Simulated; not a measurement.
{"material": "amorphous Nb₁O₁.₅₂N₀.₆₅ on monolayer MoTe₂", "family": "amorphous insulators on monolayer channels", "design": {"channel": "MoTe2", "host": "Nb", "guest": null, "share": 0.5, "nitrogen": 0.3}, "what": "one periodic stack of amorphous Nb₁O₁.₅₂N₀.₆₅ and monolayer MoTe₂, with two interfaces", "formula": "Mo12Nb44H8N30O69Te24", "method": "A stack is periodic, with one perfect trigonal prismatic sheet of 12 formula units between the two faces of a film of the insulator. The film was melted and quenched alone by the learned potential PET-MAD, with every mass set to 25 u, and four hydrogens on each face, which extra anions balance (two H₂O in an oxide). Restraints kept it within 21 Å, the anions apart, and each hydrogen on an anion near its face. That potential, with D3's dispersion, laid the sheet on the film and set the stack's height. Then r²SCAN+rVV10 relaxed its atoms for up to about eight steps at Γ, and r²SCAN at one other k-point lined up the sheet and the film's middle by the potentials at their atoms. The insulator's edges are medians over 6 cells of the glass alone, which PET-MAD quenched and r²SCAN relaxed. They are from PBE0 with 1/ε∞ of exact exchange, in one snapshot of PET-MAD's zero-point and 300 K vibrations. The sheet is cut from the 2H crystal, as r²SCAN+rVV10 relaxes that. Its edges are the free sheet's in HSE06, each moved as spin–orbit coupling moves r²SCAN's. The code is our DFT code, but for the crystal, the spin–orbit shifts and the glass's ε∞, which are VASP's.", "check_against_measurements": {"summary": "This method failed its check, against 20 barriers for holes by photoemission on MoS₂ and WS₂ of one or more layers. A change of insulator was 1.31 eV off (root mean square), where 0.5 was allowed and predicting no change gives 1.28. The values were 1.0 eV off, and the worst, one each of TiO₂ and ZnO, 2.5 eV. Three changes of channel on silica were 0.95 eV off, against 0.57. Six conduction edges by internal photoemission were from 0.4 eV too low to 1.4 eV too high. These figures are from before hydrogen was tethered to the anions in the melt. The channel's gap, which the barrier for electrons subtracts, is unchecked, as are the density, the permittivity and the bonds.", "properties": {}}, "caveats": ["The barriers rest on the dipoles of the film's faces, which the potential and the assumed amount of hydrogen set, and the standard errors leave that out. The potential feels no long-range field, and nothing keeps a film unpolarised. So a stack's barriers are for the film's middle, between faces whose own can differ by 2 eV. An insulator that is grown on a sheet may meet it quite differently, and its screening of the sheet's gap isn't included.", "A stack has a gap if r²SCAN gives it over 0.3 eV at its one k-point. The others are averaged in, and the mean is unsound if they are the majority.", "By our own rule, a cell is partly crystallised if its cations' strongest Bragg peak is over half a perfect crystal's. Glassy ones have 0.15 to 0.4 of it, and some lie between.", "The hybrid's gaps of these glasses can miss those of real films by about 2 eV either way. Silica's is 9.9 eV against a measured 8.9 (Afanas'ev and Stesmans, 2000).", "The quick quench leaves defects in some films, such as molecules of water, or silicon with under four anions."], "this_stack": {"electron_barrier_ev": 0.026, "hole_barrier_ev": 2.205, "r2scan_gap_at_one_k_point_ev": 1.009}, "mean_of_all_stacks": {"electron_barrier_ev": -0.351, "hole_barrier_ev": 2.582, "percent_with_a_gap": 81.25}, "partly_crystallised": false, "strongest_bragg_peak_of_the_cations": 0.213, "closest_pair_across_without_hydrogen": {"atoms": "Te–O", "angstrom": 3.12}, "hydrogens_on_no_anion": 0, "oxygens_with_two_or_more_hydrogens": 0, "quench_ps": 15.0, "structure_from_learned_potential": {"lattice_angstrom": [[12.271, 0.0, 0.0], [-6.135, 10.627, 0.0], [0.0, 0.0, 25.825]], "sites_fractional": [["Mo", 0.1642, 0.6604, 0.0726], ["Te", 0.8318, 0.3277, 0.0018], ["Te", 0.8309, 0.3267, 0.1422], ["Mo", 0.3307, 0.9932, 0.0721], ["Te", 0.9972, 0.6596, 0.0028], ["Te", 0.9975, 0.6606, 0.142], ["Mo", 0.1632, 0.1601, 0.0725], ["Te", 0.829, 0.8252, 0.0024], ["Te", 0.8316, 0.827, 0.1416], ["Mo", 0.328, 0.4916, 0.0731], ["Te", 0.9966, 0.1594, 0.002], ["Te", 0.996, 0.1592, 0.1417], ["Mo", 0.4968, 0.8269, 0.0717], ["Te", 0.1633, 0.493, 0.0031], ["Te", 0.1616, 0.493, 0.1424], ["Mo", 0.4967, 0.3266, 0.0731], ["Te", 0.1631, 0.9932, 0.0027], ["Te", 0.1637, 0.993, 0.1414], ["Mo", 0.6644, 0.6592, 0.0727], ["Te", 0.3302, 0.3269, 0.0032], ["Te", 0.3293, 0.326, 0.1427], ["Mo", 0.8307, 0.993, 0.0717], ["Te", 0.4958, 0.6571, 0.0036], ["Te", 0.496, 0.6595, 0.1405], ["Mo", 0.665, 0.1632, 0.0715], ["Te", 0.3303, 0.8261, 0.0025], ["Te", 0.3313, 0.8272, 0.1419], ["Mo", 0.8318, 0.4926, 0.0727], ["Te", 0.4968, 0.1612, 0.0026], ["Te", 0.4974, 0.1599, 0.1417], ["Mo", 0.9966, 0.8265, 0.0721], ["Te", 0.6641, 0.4912, 0.0041], ["Te", 0.6657, 0.4926, 0.142], ["Mo", 0.9963, 0.326, 0.0721], ["Te", 0.6642, 0.994, 0.0023], ["Te", 0.6644, 0.9971, 0.1396], ["Nb", 0.5058, 0.8299, 0.3824], ["N", 0.7006, 0.7251, 0.5133], ["Nb", 0.5072, 0.6566, 0.2698], ["O", 0.869, 0.6974, 0.5847], ["Nb", 0.2239, 0.4941, 0.3105], ["O", 0.8347, 0.3391, 0.4994], ["O", 0.7167, 0.1381, 0.4445], ["N", 0.1182, 0.3339, 0.2788], ["O", 0.8954, 0.2479, 0.5839], ["O", 0.4969, 0.9232, 0.7917], ["O", 0.8374, 0.5224, 0.7467], ["O", 0.1394, 0.5322, 0.7075], ["O", 0.9882, 0.2247, 0.5019], ["Nb", 0.9868, 0.9969, 0.8213], ["O", 0.8731, 0.8775, 0.7555], ["Nb", 0.9493, 0.0417, 0.4644], ["O", 0.8787, 0.8881, 0.6406], ["O", 0.6138, 0.7972, 0.9018], ["N", 0.2535, 0.9948, 0.4633], ["Nb", 0.8438, 0.4864, 0.4785], ["Nb", 0.9968, 0.7935, 0.6371], ["Nb", 0.1788, 0.5585, 0.418], ["N", 0.5237, 0.2264, 0.468], ["O", 0.4411, 0.9436, 0.4012], ["O", 0.6535, 0.5963, 0.8974], ["Nb", 0.3767, 0.5141, 0.5104], ["Nb", 0.2006, 0.0741, 0.3939], ["N", 0.0734, 0.6846, 0.6402], ["N", 0.7295, 0.1716, 0.6773], ["O", 0.6426, 0.1844, 0.7918], ["N", 0.1145, 0.5644, 0.321], ["O", 0.5469, 0.4189, 0.3561], ["O", 0.449, 0.6846, 0.5053], ["Nb", 0.6314, 0.8281, 0.51], ["Nb", 0.751, 0.9107, 0.3079], ["N", 0.4544, 0.9512, 0.5124], ["N", 0.8928, 0.0721, 0.2885], ["Nb", 0.4412, 0.1706, 0.6316], ["O", 0.2231, 0.5164, 0.4784], ["N", 0.7885, 0.9978, 0.5033], ["N", 0.6224, 0.2058, 0.354], ["O", 0.88, 0.4259, 0.6468], ["Nb", 0.2504, 0.7252, 0.714], ["O", 0.1953, 0.7248, 0.4424], ["O", 0.364, 0.756, 0.6568], ["N", 0.5962, 0.2709, 0.5963], ["O", 0.6184, 0.8047, 0.6881], ["Nb", 0.8252, 0.1523, 0.7348], ["Nb", 0.5713, 0.2966, 0.3932], ["O", 0.2349, 0.352, 0.5333], ["O", 0.0021, 0.3256, 0.8959], ["O", 0.4607, 0.3288, 0.666], ["N", 0.8606, 0.8961, 0.8668], ["O", 0.9977, 0.4955, 0.4171], ["Nb", 0.9304, 0.7274, 0.7573], ["Nb", 0.7048, 0.6119, 0.5592], ["O", 0.5613, 0.5413, 0.2476], ["O", 0.3755, 0.1657, 0.3837], ["O", 0.7079, 0.9845, 0.7485], ["O", 0.3786, 0.56, 0.5865], ["O", 0.3434, 0.6281, 0.2595], ["O", 0.2652, 0.7325, 0.56], ["Nb", 0.4668, 0.0584, 0.7647], ["O", 0.5539, 0.8307, 0.5837], ["O", 0.613, 0.6265, 0.6176], ["O", 0.1257, 0.1244, 0.339], ["Nb", 0.8808, 0.7411, 0.382], ["O", 0.9964, 0.5753, 0.5271], ["O", 0.4032, 0.9941, 0.6163], ["N", 0.3581, 0.1745, 0.5618], ["O", 0.7409, 0.4209, 0.4159], ["O", 0.9237, 0.1529, 0.8025], ["O", 0.7034, 0.6431, 0.3982], ["N", 0.9155, 0.6349, 0.3439], ["O", 0.1139, 0.4611, 0.5911], ["O", 0.906, 0.8909, 0.4385], ["N", 0.0746, 0.9023, 0.8098], ["O", 0.8148, 0.6779, 0.8128], ["N", 0.1022, 0.1532, 0.8647], ["N", 0.5973, 0.7371, 0.7997], ["Nb", 0.7985, 0.1633, 0.5133], ["Nb", 0.5194, 0.3058, 0.5321], ["O", 0.8572, 0.6978, 0.6926], ["O", 0.1845, 0.4262, 0.8077], ["N", 0.5903, 0.8285, 0.4375], ["O", 0.2939, 0.8995, 0.7382], ["Nb", 0.965, 0.495, 0.711], ["N", 0.6519, 0.8225, 0.245], ["O", 0.3382, 0.6693, 0.3813], ["Nb", 0.1111, 0.8067, 0.4573], ["Nb", 0.1039, 0.6097, 0.5814], ["Nb", 0.0807, 0.3002, 0.5646], ["N", 0.1666, 0.3333, 0.701], ["N", 0.8868, 0.3452, 0.7532], ["Nb", 0.4858, 0.6641, 0.6359], ["O", 0.5948, 0.3677, 0.7649], ["N", 0.7155, 0.4739, 0.5224], ["Nb", 0.1804, 0.0151, 0.5476], ["N", 0.5763, 0.7281, 0.337], ["Nb", 0.1127, 0.172, 0.6847], ["O", 0.1751, 0.4182, 0.3783], ["O", 0.3989, 0.5053, 0.3232], ["Nb", 0.7384, 0.1528, 0.3724], ["N", 0.9185, 0.0974, 0.6947], ["O", 0.1437, 0.1426, 0.4399], ["Nb", 0.0564, 0.2785, 0.8433], ["O", 0.8974, 0.2823, 0.3479], ["N", 0.6594, 0.9805, 0.3442], ["O", 0.0876, 0.8835, 0.3905], ["O", 0.0622, 0.6705, 0.7479], ["O", 0.439, 0.5052, 0.4387], ["O", 0.366, 0.3832, 0.7623], ["Nb", 0.5342, 0.8088, 0.7578], ["Nb", 0.4208, 0.8763, 0.5775], ["Nb", 0.4242, 0.0328, 0.4577], ["O", 0.8485, 0.8397, 0.3329], ["O", 0.091, 0.1889, 0.6108], ["Nb", 0.7568, 0.2572, 0.6183], ["O", 0.7828, 0.4483, 0.85], ["Nb", 0.1903, 0.995, 0.7553], ["O", 0.4155, 0.5654, 0.6936], ["O", 0.8442, 0.4217, 0.2795], ["Nb", 0.7419, 0.3625, 0.786], ["Nb", 0.8053, 0.9083, 0.6962], ["Nb", 0.2756, 0.4714, 0.7435], ["O", 0.051, 0.0366, 0.5243], ["O", 0.9286, 0.1153, 0.3999], ["O", 0.496, 0.4529, 0.5337], ["O", 0.673, 0.1188, 0.562], ["O", 0.0691, 0.8709, 0.7075], ["O", 0.0977, 0.0929, 0.7555], ["Nb", 0.4308, 0.2814, 0.735], ["Nb", 0.0095, 0.1887, 0.3323], ["Nb", 0.7063, 0.745, 0.8552], ["O", 0.1138, 0.8332, 0.5288], ["O", 0.9317, 0.6814, 0.4499], ["N", 0.3589, 0.1213, 0.7874], ["N", 0.3427, 0.6802, 0.7571], ["Nb", 0.5308, 0.5584, 0.3786], ["N", 0.1256, 0.9548, 0.6128], ["N", 0.4919, 0.1437, 0.7027], ["O", 0.2589, 0.1378, 0.6919], ["Nb", 0.947, 0.4965, 0.3406], ["H", 0.0955, 0.3106, 0.241], ["H", 0.6705, 0.8748, 0.2123], ["H", 0.5208, 0.4599, 0.2641], ["H", 0.7798, 0.4403, 0.2696], ["H", 0.6744, 0.5333, 0.8875], ["H", 0.1591, 0.1521, 0.8929], ["H", 0.5546, 0.8212, 0.8898], ["H", 0.8116, 0.5384, 0.8435]]}, "structure_after_r2scan": {"lattice_angstrom": [[12.271, 0.0, 0.0], [-6.135, 10.627, 0.0], [0.0, 0.0, 25.825]], "sites_fractional": [["Mo", 0.1503, 0.6391, 0.0696], ["Te", 0.8164, 0.3034, 0.9981], ["Te", 0.8155, 0.3027, 0.1404], ["Mo", 0.3186, 0.9684, 0.0692], ["Te", 0.9833, 0.6354, 0.999], ["Te", 0.9833, 0.6359, 0.1396], ["Mo", 0.1499, 0.1384, 0.0701], ["Te", 0.8144, 0.7997, 0.9991], ["Te", 0.8184, 0.8023, 0.14], ["Mo", 0.3159, 0.4663, 0.0714], ["Te", 0.9818, 0.1354, 0.0003], ["Te", 0.9817, 0.1351, 0.1397], ["Mo", 0.4784, 0.7999, 0.0696], ["Te", 0.1495, 0.4684, 0.0015], ["Te", 0.1461, 0.4684, 0.1388], ["Mo", 0.4786, 0.2995, 0.0699], ["Te", 0.149, 0.9693, 0.0007], ["Te", 0.1494, 0.9681, 0.1381], ["Mo", 0.6505, 0.6376, 0.0706], ["Te", 0.3151, 0.3031, 0.9998], ["Te", 0.315, 0.3004, 0.1412], ["Mo", 0.8186, 0.9671, 0.0693], ["Te", 0.4804, 0.6321, 0.0011], ["Te", 0.4825, 0.6363, 0.1395], ["Mo", 0.6502, 0.1423, 0.0688], ["Te", 0.3162, 0.8019, 0.9987], ["Te", 0.3157, 0.803, 0.1402], ["Mo", 0.8199, 0.468, 0.0694], ["Te", 0.4819, 0.1369, 0.999], ["Te", 0.4821, 0.1357, 0.1395], ["Mo", 0.9799, 0.7995, 0.0692], ["Te", 0.6496, 0.4683, 0.0017], ["Te", 0.651, 0.4671, 0.1382], ["Mo", 0.9777, 0.2996, 0.0696], ["Te", 0.649, 0.9698, 0.0009], ["Te", 0.65, 0.9731, 0.1356], ["Nb", 0.5148, 0.8275, 0.3831], ["N", 0.7001, 0.7328, 0.5218], ["Nb", 0.5066, 0.6508, 0.2688], ["O", 0.8899, 0.7149, 0.5863], ["Nb", 0.2206, 0.4934, 0.3118], ["O", 0.8422, 0.3418, 0.5022], ["O", 0.718, 0.1333, 0.4468], ["N", 0.1119, 0.329, 0.2816], ["O", 0.9114, 0.2538, 0.5837], ["O", 0.4875, 0.9207, 0.7762], ["O", 0.8002, 0.4867, 0.727], ["O", 0.1427, 0.5526, 0.7079], ["O", 0.9962, 0.2225, 0.5024], ["Nb", 0.9624, 0.0099, 0.8234], ["O", 0.8671, 0.8968, 0.7545], ["Nb", 0.9608, 0.0432, 0.4686], ["O", 0.904, 0.9145, 0.642], ["O", 0.5799, 0.7697, 0.8952], ["N", 0.2841, 0.0033, 0.4632], ["Nb", 0.8621, 0.4917, 0.4775], ["Nb", 0.0117, 0.8126, 0.6416], ["Nb", 0.187, 0.5586, 0.4183], ["N", 0.5458, 0.2338, 0.467], ["O", 0.4598, 0.9496, 0.4012], ["O", 0.6278, 0.5794, 0.8839], ["Nb", 0.3835, 0.5154, 0.51], ["Nb", 0.2171, 0.0835, 0.395], ["N", 0.0876, 0.7044, 0.6493], ["N", 0.7408, 0.2142, 0.6753], ["O", 0.6531, 0.1841, 0.7817], ["N", 0.1141, 0.5578, 0.3307], ["O", 0.5675, 0.4304, 0.3554], ["O", 0.4484, 0.6848, 0.5062], ["Nb", 0.6296, 0.8337, 0.5119], ["Nb", 0.7543, 0.9084, 0.3064], ["N", 0.4683, 0.9381, 0.5141], ["N", 0.9022, 0.0651, 0.288], ["Nb", 0.4657, 0.1882, 0.6293], ["O", 0.2287, 0.5143, 0.4793], ["N", 0.7948, 0.9979, 0.505], ["N", 0.6261, 0.2038, 0.3541], ["O", 0.9256, 0.4542, 0.638], ["Nb", 0.2482, 0.7479, 0.7182], ["O", 0.2076, 0.727, 0.4445], ["O", 0.3746, 0.8044, 0.6697], ["N", 0.6201, 0.2951, 0.5936], ["O", 0.6382, 0.8097, 0.6789], ["Nb", 0.8051, 0.1606, 0.7354], ["Nb", 0.5826, 0.3006, 0.3921], ["O", 0.2451, 0.3494, 0.5317], ["O", 0.9709, 0.3419, 0.8855], ["O", 0.4619, 0.328, 0.665], ["N", 0.8324, 0.8945, 0.8633], ["O", 0.0078, 0.5, 0.424], ["Nb", 0.9407, 0.7605, 0.7624], ["Nb", 0.7274, 0.6216, 0.5608], ["O", 0.5647, 0.5388, 0.2485], ["O", 0.3922, 0.1864, 0.3842], ["O", 0.6899, 0.9888, 0.7331], ["O", 0.398, 0.5555, 0.5871], ["O", 0.3412, 0.6202, 0.2607], ["O", 0.2601, 0.7256, 0.5716], ["Nb", 0.4603, 0.0618, 0.7638], ["O", 0.5488, 0.8181, 0.5882], ["O", 0.6288, 0.5992, 0.6229], ["O", 0.1376, 0.1276, 0.3417], ["Nb", 0.8818, 0.7506, 0.3892], ["O", 0.0024, 0.5772, 0.5349], ["O", 0.4146, 0.0074, 0.6089], ["N", 0.3809, 0.1879, 0.5614], ["O", 0.771, 0.4273, 0.4113], ["O", 0.8895, 0.1387, 0.801], ["O", 0.71, 0.6478, 0.4034], ["N", 0.9314, 0.6512, 0.3492], ["O", 0.1333, 0.4641, 0.5917], ["O", 0.9195, 0.8869, 0.4449], ["N", 0.0579, 0.9181, 0.8115], ["O", 0.81, 0.6834, 0.8088], ["N", 0.0703, 0.17, 0.8662], ["N", 0.595, 0.745, 0.7883], ["Nb", 0.8091, 0.1643, 0.5145], ["Nb", 0.5377, 0.3187, 0.5286], ["O", 0.8736, 0.717, 0.6953], ["O", 0.1746, 0.4314, 0.8046], ["N", 0.6002, 0.8249, 0.4383], ["O", 0.2752, 0.9086, 0.7492], ["Nb", 0.9643, 0.5035, 0.7128], ["N", 0.65, 0.8201, 0.2457], ["O", 0.3485, 0.6731, 0.3828], ["Nb", 0.1297, 0.8154, 0.4577], ["Nb", 0.0942, 0.5983, 0.5926], ["Nb", 0.094, 0.3037, 0.5655], ["N", 0.1671, 0.3575, 0.6993], ["N", 0.9023, 0.3603, 0.7592], ["Nb", 0.5183, 0.6614, 0.6328], ["O", 0.5785, 0.3578, 0.7671], ["N", 0.7331, 0.4905, 0.5196], ["Nb", 0.1989, 0.0254, 0.5498], ["N", 0.5829, 0.7263, 0.3369], ["Nb", 0.1072, 0.1932, 0.6891], ["O", 0.1908, 0.421, 0.3807], ["O", 0.4031, 0.5048, 0.3244], ["Nb", 0.7384, 0.1463, 0.3744], ["N", 0.9156, 0.123, 0.6952], ["O", 0.1572, 0.1412, 0.4441], ["Nb", 0.0245, 0.2885, 0.8358], ["O", 0.8997, 0.2661, 0.3536], ["N", 0.6659, 0.9785, 0.3438], ["O", 0.1063, 0.8948, 0.3942], ["O", 0.0313, 0.6635, 0.7552], ["O", 0.4435, 0.5069, 0.4378], ["O", 0.3731, 0.4093, 0.7585], ["Nb", 0.5224, 0.8002, 0.7427], ["Nb", 0.4189, 0.8717, 0.5809], ["Nb", 0.4501, 0.0355, 0.4601], ["O", 0.8505, 0.8402, 0.3379], ["O", 0.1039, 0.1967, 0.6135], ["Nb", 0.7791, 0.2841, 0.6132], ["O", 0.7786, 0.4553, 0.8442], ["Nb", 0.1872, 0.0229, 0.7606], ["O", 0.4304, 0.6103, 0.695], ["O", 0.8367, 0.4179, 0.2917], ["Nb", 0.7384, 0.3674, 0.7808], ["Nb", 0.816, 0.9346, 0.693], ["Nb", 0.273, 0.4954, 0.7453], ["O", 0.063, 0.0421, 0.5285], ["O", 0.9411, 0.1065, 0.4035], ["O", 0.5073, 0.4576, 0.5279], ["O", 0.6889, 0.1272, 0.5647], ["O", 0.0784, 0.8989, 0.7103], ["O", 0.0877, 0.1164, 0.7613], ["Nb", 0.4193, 0.2919, 0.7362], ["Nb", 0.0141, 0.1832, 0.3329], ["Nb", 0.6836, 0.7368, 0.8494], ["O", 0.1315, 0.8474, 0.5287], ["O", 0.9496, 0.6857, 0.4537], ["N", 0.3573, 0.1377, 0.7889], ["N", 0.3282, 0.683, 0.7616], ["Nb", 0.5345, 0.5585, 0.3777], ["N", 0.1518, 0.9702, 0.6151], ["N", 0.4755, 0.1273, 0.7001], ["O", 0.251, 0.1564, 0.7006], ["Nb", 0.9405, 0.5066, 0.35], ["H", 0.0857, 0.3085, 0.2438], ["H", 0.6586, 0.8648, 0.2113], ["H", 0.5292, 0.4563, 0.2642], ["H", 0.7908, 0.4499, 0.2728], ["H", 0.6623, 0.524, 0.8842], ["H", 0.0779, 0.1605, 0.9052], ["H", 0.5828, 0.85, 0.8952], ["H", 0.8032, 0.5446, 0.8385]]}, "definitions": "The barrier for holes is the channel's valence edge less the insulator's, and that for electrons is the insulator's conduction edge less the channel's. By our own rule, the glass's valence edge passes over one filled level for every 20 anions, which in oxides usually puts it 0.2 to 0.7 eV under the highest, and with nitrogen can put it further. Its conduction edge passes over up to as many empty levels that are spread over fewer than ten atoms.", "run_times": ["r²SCAN and HSE06 on the channel in our DFT code, 2 runs (3 to 12 atoms): 17 to 235 s each on 16 vCPUs (AMD EPYC, Intel Xeon).", "melt, quench and vibrations of the glass with PET-MAD, 6 runs (102 atoms): 967 to 1,585 s each on 4 vCPUs (AMD EPYC, Intel Xeon).", "r²SCAN relaxation of the glass in our DFT code, 6 runs (102 atoms): 136 to 446 s each on 16 vCPUs (AMD EPYC).", "levels of the glass in our DFT code, once with HSE06 and twice with dielectric-dependent PBE0, 6 runs (102 atoms): 248 to 392 s each on 16 vCPUs (AMD EPYC).", "melt and quench of the film with PET-MAD, 16 runs (151 atoms): 1,880 to 4,474 s each on 4 vCPUs (AMD EPYC).", "relaxation of the sheet on the film with PET-MAD and D3, 16 runs (187 atoms): 391 to 806 s each on 4 vCPUs (AMD EPYC).", "r²SCAN+rVV10 relaxation of the stack in our DFT code, 16 runs (187 atoms): 112 to 681 s each on 16 vCPUs (AMD EPYC, Intel Xeon)."]}